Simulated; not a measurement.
{"formula": "Ba2BiV3O11", "space_group": "P2_1/c", "property": "spin–orbit splittings at the band edges", "method": {"name": "r²SCAN with spin–orbit coupling", "program": "dft", "known_error": "In our tests on 11 semiconductors with no atom heavier than tellurium, r²SCAN's split-off energies were typically 5% under the measured ones (in Carrier and Wei, arXiv:cond-mat/0403409), while its gaps are usually too narrow, and its spin splittings have had only one test against measurement (Sakano et al., arXiv:1205.3005)."}, "notes": ["The bands, and so the gap, were made self-consistent with spin–orbit coupling, with no atom moved.", "The crystal has an inversion, which with time reversal keeps every level twofold, so no band's spins are split.", "Coordinates of k are in the reciprocal axes of the conventional cell.", "The remaining notes are on the crystal's structure and ground state.", "With spin–orbit coupling a gap in r²SCAN is usually too narrow, so it needn't be nearer the real one than the gap without."], "caution": "The crystal's structure or ground state is in some doubt; see the notes after the results.", "values": {"r²SCAN_gap_without_the_coupling_eV": 3.51, "r²SCAN_gap_with_the_coupling_eV": 3.37, "valence_top_at": "near k = (0, 0.25, 0)", "conduction_bottom_at": "near k = (0, 0.46, 0)", "valence_spin_splitting_meV": 0, "valence_spin_splitting_coefficient_α_eV_Å": 0, "conduction_spin_splitting_meV": 0, "conduction_spin_splitting_coefficient_α_eV_Å": 0}, "structure": {"cell": {"a": 12.347, "b": 7.745, "c": 11.315, "beta": 103.21}, "sites": [["Ba", "4e", 0.0544, 0.2491, 0.39], ["Ba", "4e", 0.2692, 0.729, 0.9432], ["Bi", "4e", 0.4975, 0.5014, 0.7311], ["V", "4e", 0.1818, 0.0197, 0.1749], ["V", "4e", 0.1863, 0.0195, 0.6699], ["V", "4e", 0.4018, 0.2454, 0.4759], ["O", "4e", 0.1058, 0.556, 0.7683], ["O", "4e", 0.1117, 0.5607, 0.0396], ["O", "4e", 0.1242, 0.555, 0.5366], ["O", "4e", 0.1312, 0.5577, 0.2802], ["O", "4e", 0.1671, 0.2498, 0.6679], ["O", "4e", 0.2824, 0.1375, 0.4465], ["O", "4e", 0.3134, 0.5596, 0.723], ["O", "4e", 0.3193, 0.5535, 0.187], ["O", "4e", 0.378, 0.0422, 0.9743], ["O", "4e", 0.481, 0.2037, 0.3667], ["O", "4e", 0.4861, 0.1957, 0.6205]], "relaxed_in": "r²SCAN", "starting_structure": "a calculated one from the Materials Project"}, "ground_state": {"method": "r²SCAN", "program": "dft", "energy_above_hull_meV_per_atom": 0, "magnetic_order": "none"}, "notes_on_the_results": {"notes": ["Without the coupling, neither edge is a threefold level that lies clear of the other bands, so no split-off energy is given.", "The remaining notes are on the crystal's structure and ground state.", "Another structure of this formula, a measured one (COD 2002620) in space group P2_1/c too but with its atoms arranged differently, lies 14 meV per atom above the crystal.", "The ground state's band edges weren't searched for again with spin–orbit coupling, so its gap with that may be too wide.", "Without spin–orbit coupling, a wide gap in r²SCAN of an oxide of Bi is typically within about 10% of the measured edge of absorption."]}, "run_times": {"this_property": ["r²SCAN+SOC single point with band energies (68 atoms, 12 k-points, with a search for the band edges over many further k-points): 2.0 min on 16 vCPUs (AMD EPYC)."]}}